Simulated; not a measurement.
{"property": "core-level binding energies and their shifts (XPS)", "surface": "bare cubic TaN(100), distorted", "species": "AlCl3 (aluminium trichloride), adsorbed whole. Its Al is bonded to 1 N of the surface; 2 of its Cl are each bonded to 1 Ta of the surface.", "series": ["Core levels after adsorption of the methylaluminium chlorides on bare cubic TaN(100), distorted, changing the number of Cl", "Core levels after adsorption of compounds of Al on bare cubic TaN(100), distorted, changing the ligands", "Core levels after adsorption of the compounds MCl3 on bare cubic TaN(100), distorted, changing the central atom M", "Core levels after adsorption of AlCl3 on the bare (100) faces of cubic nitrides and carbides, changing the compound"], "slab": "The slab was cut from the bulk crystal, with 3 atomic layers. The lowest is held at the bulk's places. The best arrangements from annealing with the learned potential PET-MAD-S were at most 0.01 eV lower in DFT. Here its cell has 48 Ta, 48 N, Al and 3 Cl in all, on 1.54 nm², which makes 0.65 of the added species per nm². Real cubic TaN has vacancies. This perfect, thin slab distorts, which lifts one top N in four and lowers the energy by about 0.17 eV for each top Ta. That pattern is this cell's, not a measured one, and an adsorbate can change it. The clean face is metastable, as a rearranged form of a slab of 64 atoms lies about 0.9 eV lower in r²SCAN+rVV10.", "definition": "A binding energy is the energy that takes one electron out of that atom's core shell, with the other electrons relaxed and the nuclei held, as in the main line of an X-ray photoelectron spectrum (XPS). It counts from the Fermi level. For a shift from a gas, the clean face's work function is added. A shift is this line less the other, so that a positive one is a higher binding energy. Its initial-state part is the change in the depth of the shell's Kohn–Sham level without a hole, and its final-state part is the rest, which is negative where the hole is better screened. Satellites, multiplets and vibrations are left out.", "method": "Plane-wave PAW DFT in VASP 6.6.1, in r²SCAN, RPBE and PBEsol, all on that one structure, with a cutoff of 450 eV, real-space projectors, Gaussian smearing of 0.15 eV, a Γ-centred 3×3 mesh, and the Coulomb kernel cut off across the vacuum. The PAW files are Ta_pv, N_GW, Al_GW and Cl_GW. Each energy is the difference of two self-consistent total energies, with and without the hole (ΔSCF). The hole is spherical and has no spin, and the rest of the core is frozen. The runs have no spin. The electron goes to the Fermi level. Our own classical correction, for a charge and its mirror image with the calculated dipole, takes out the repulsion of the hole's periodic images. Charges are Bader's, from critic2, and count the hole's own. They're only a rough guide to a shift, since a hole makes its atom's basin swell, and the border between two atoms of one element moves easily. So a species' gain of Bader electrons overstates what the hole draws from the slab, most of all where its atom is bonded to the surface. A bond here is a distance within about 0.4 Å of the sum of two covalent radii.", "scale": "The calculation gives only differences, so each functional is made to match one measured line of each element, which no shift depends on: Al 2p3/2 at 72.7 eV from the Fermi level in aluminium (as given by Preobrajenski et al., 2021); Cl 2p3/2 at 207.39 eV in HCl gas (as given by Beach, 1985); Ta 4f7/2 at 21.6 eV from the Fermi level in tantalum (as given by the X-Ray Data Booklet); N 1s at 405.52 eV in NH3 gas (as given by Jana and Herbert, 2023).", "known_errors": "Our lab check was on faces of metals, clean and with atoms or small molecules. r²SCAN missed 19 measured shifts of the substrate's own top atoms by 0.07 eV on average, or 20% of their mean size (RPBE by 0.06 eV and PBEsol by 0.06 eV), and by 0.1 at most, and had the right sign in 15 of the 15 of 0.2 eV or more. It missed 34 binding energies by 0.20 eV on average, or 0.05% (RPBE by 0.26 eV and PBEsol by 0.27 eV), and by 0.7 at most. In a change of those from one species or surface to another it missed by 0.29 eV, or 23% of the changes' mean size. That met our own marks. It had no case like this one, with such a species on this sort of substrate, so these values' errors may be larger. The scale of Al and Ta is set in a metallic crystal, and carries over to other materials less well. On such scales r²SCAN's binding energies of gases were off from measurements by -0.1 to +0.1 eV for Sn, -1.2 to -0.3 eV for Ti, -1.1 to -0.3 eV for Cr, +0.3 to +0.4 eV for Fe and +0.2 to +0.9 eV for Co (at most 0.3%), and no other element was tested. A distance between such a line and another element's has that error too, and shifts between like compounds should be surer. On the molecules by which we chose the PAW files, r²SCAN's shifts differed on average from those of all-electron PySCF, whose whole core relaxes, by 0.15 eV for Al (6%; 6 molecules; 0.09 eV in the final-state part alone), 0.09 eV for Cl (3%; 7 molecules; 0.03 eV in the final-state part alone), 0.19 eV for Ta (6%; 3 molecules; 0.07 eV in the final-state part alone) and 0.04 eV for N (1%; 8 molecules; 0.02 eV in the final-state part alone). In tests on Al, Cu or Ru, a line moved by 0.02 eV on average and 0.07 at most with the holes twice as far apart, at the same coverage (6 holes, in PBEsol); by 0.01 eV on average and 0.02 at most with a finer k-mesh (6 holes, in PBEsol); by 0.04 eV on average and 0.14 at most with a cutoff of 600 eV and exact projectors (6 holes, in r²SCAN). At the top of a tall species the holes' distance moved one by 0.11 eV. No thicker slab of a metal was tested. No shift of a surface species from a free molecule was checked against measurements, and such a one also has the error of the face's vacuum level. The lines are for this coverage, and include the field of the species in the other cells. In three PBEsol tests outside metals, a quarter of the coverage moved a line by 0.14 to 0.37 eV, or 14 to 27% of the species' change to the vacuum level. A line also depends on its structure: bonds 0.02 Å shorter moved one molecule's Hf 4f by 0.22 eV.", "substrate": {"about": "Its own lines are of a hole in a supercell of 128 atoms of the bulk crystal, at the slab's calculated lattice. The scales' crystals have lattices of their own, so even a pure metal's line can differ a little from the one that sets its scale.", "doubt": "Ta's levels in the clean slab's middle lie 0.8 eV higher than the bulk's, from the Fermi level in r²SCAN. So the slab is probably too thin, or too distorted, and its lines and shifts may be off by as much.", "binding_energy_eV": {"Ta 4f7/2": {"r²SCAN": 24.02, "RPBE": 23.92, "PBEsol": 23.89}, "N 1s": {"r²SCAN": 398.42, "RPBE": 398.45, "PBEsol": 398.64}}, "clean_face's_work_function_eV": {"r²SCAN": 3.28, "RPBE": 3.18, "PBEsol": 3.49}, "work_function_with_the_species_in_r²SCAN_eV": 3.78}, "lines": [{"line": "Al 2p3/2", "atom": "Al1", "which_is": "Al in AlCl3, bonded to 3 Cl, and to N of the surface", "atoms_like_it_with_itself": 1, "bond_lengths_ang": {"Cl": [2.09, 2.21, 2.21], "surface N": [1.83]}, "height_over_the_clean_face's_outermost_heavy_atom_ang": 2.1, "binding_energy_eV": {"r²SCAN": 75.48, "RPBE": 75.29, "PBEsol": 75.12}, "shifts": [{"from": "free AlCl3's Al bonded to 3 Cl", "eV": {"r²SCAN": -3.88, "RPBE": -3.92, "PBEsol": -3.79}, "initial-state_part_in_r²SCAN_eV": -1.5, "final-state_part_in_r²SCAN_eV": -2.38}], "in_r²SCAN": {"bader_charge_without_and_with_the_hole_e": [2.38, 2.44], "species'_gain_of_bader_electrons_with_the_hole": 0.61, "correction_for_the_hole's_images_already_included_eV": -0.03}}, {"line": "Cl 2p3/2", "atom": "Cl2", "which_is": "Cl in AlCl3, bonded to Al, and to Ta of the surface", "atoms_like_it_with_itself": 2, "bond_lengths_ang": {"Al": [2.21], "surface Ta": [2.65]}, "height_over_the_clean_face's_outermost_heavy_atom_ang": 2.0, "binding_energy_eV": {"r²SCAN": 200.54, "RPBE": 200.47, "PBEsol": 200.39}, "shifts": [{"from": "free AlCl3's Cl bonded to Al", "eV": {"r²SCAN": -2.61, "RPBE": -2.69, "PBEsol": -2.56}, "initial-state_part_in_r²SCAN_eV": -0.27, "final-state_part_in_r²SCAN_eV": -2.34}], "in_r²SCAN": {"bader_charge_without_and_with_the_hole_e": [-0.78, -0.08], "species'_gain_of_bader_electrons_with_the_hole": 0.33, "correction_for_the_hole's_images_already_included_eV": -0.04}}, {"line": "Cl 2p3/2", "atom": "Cl3", "which_is": "Cl in AlCl3, bonded to Al", "atoms_like_it_with_itself": 1, "bond_lengths_ang": {"Al": [2.09]}, "height_over_the_clean_face's_outermost_heavy_atom_ang": 3.7, "binding_energy_eV": {"r²SCAN": 200.36, "RPBE": 200.3, "PBEsol": 200.16}, "shifts": [{"from": "free AlCl3's Cl bonded to Al", "eV": {"r²SCAN": -2.79, "RPBE": -2.86, "PBEsol": -2.79}, "initial-state_part_in_r²SCAN_eV": -1.07, "final-state_part_in_r²SCAN_eV": -1.72}], "in_r²SCAN": {"bader_charge_without_and_with_the_hole_e": [-0.82, -0.05], "species'_gain_of_bader_electrons_with_the_hole": 0.36, "correction_for_the_hole's_images_already_included_eV": -0.14}}, {"line": "Ta 4f7/2", "atom": "Ta4", "which_is": "surface Ta bonded to 5 N, and to Cl of the species", "atoms_like_it_with_itself": 2, "bond_lengths_ang": {"N": [2.21, 2.22, 2.27, 2.27, 2.39], "species Cl": [2.65]}, "height_over_the_clean_face's_outermost_heavy_atom_ang": -0.6, "binding_energy_eV": {"r²SCAN": 23.91, "RPBE": 23.78, "PBEsol": 23.76}, "shifts": [{"from": "the substrate's own line", "eV": {"r²SCAN": -0.11, "RPBE": -0.13, "PBEsol": -0.13}, "initial-state_part_in_r²SCAN_eV": -0.21, "final-state_part_in_r²SCAN_eV": 0.1}], "in_r²SCAN": {"bader_charge_without_and_with_the_hole_e": [1.71, 1.21], "correction_for_the_hole's_images_already_included_eV": 0.0}}, {"line": "N 1s", "atom": "N5", "which_is": "surface N bonded to 4 Ta, and to Al of the species", "atoms_like_it_with_itself": 1, "bond_lengths_ang": {"Ta": [2.18, 2.18, 2.39, 2.39], "species Al": [1.83]}, "height_over_the_clean_face's_outermost_heavy_atom_ang": 0.3, "binding_energy_eV": {"r²SCAN": 397.71, "RPBE": 397.76, "PBEsol": 397.94}, "shifts": [{"from": "the substrate's own line", "eV": {"r²SCAN": -0.71, "RPBE": -0.69, "PBEsol": -0.7}, "initial-state_part_in_r²SCAN_eV": -0.92, "final-state_part_in_r²SCAN_eV": 0.21}], "in_r²SCAN": {"bader_charge_without_and_with_the_hole_e": [-1.87, -1.54], "correction_for_the_hole's_images_already_included_eV": 0.0}}], "agreement_of_the_functionals": {"shifts_whose_sign_they_agree_on": 5, "shifts_whose_sign_they_disagree_on": 0, "their_mean_span": "0.07 eV, or 4% of the shifts' mean size"}, "clean_face's_top_atoms'_binding_energies_in_r²SCAN_eV": ["N bonded to 5 Ta, 0.0 Å deep: 397.65", "Ta bonded to 5 N, 0.7 Å deep: 23.85", "N bonded to 5 Ta, 0.6 Å deep: 397.33"], "structure": {"about": "In Å, with z along the outward normal. The atoms with lines are numbered, and the rest of the species and the slab's nearest atoms follow.", "cell_ang": [[12.409, 0.0, 0.0], [0.0, 12.409, 0.0], [0.0, 0.0, 19.0]], "atoms": ["Al1 0.00 0.00 0.00", "Cl2 1.36 -1.74 -0.04", "Cl3 -1.35 0.00 1.60", "Ta4 1.06 -1.53 -2.66", "N5 -0.54 0.00 -1.75", "Cl 1.36 1.74 -0.04", "Ta -1.84 1.47 -2.72", "Ta -1.84 -1.47 -2.72", "N 1.22 -1.40 -4.87", "N -0.47 -3.11 -2.37", "N 2.70 -3.10 -2.67", "N 2.74 0.00 -2.61", "Ta 1.06 1.52 -2.66", "Ta -0.25 -3.09 -4.71", "Ta -0.43 0.00 -4.73", "N -3.48 0.00 -2.56", "Ta 2.54 -3.12 -4.82", "Ta 1.07 -4.61 -2.76", "N -0.47 3.11 -2.37", "Ta 2.90 0.00 -4.84", "N 2.70 3.10 -2.67", "Ta 4.39 -1.45 -2.73"]}, "run_times": ["the ground state of a slab in VASP, in PBEsol and then RPBE and then r²SCAN (100 atoms): 1,601 s on 16 vCPUs (AMD EPYC).", "a core hole of a slab in VASP, in PBEsol and then RPBE and then r²SCAN, 5 runs (100 atoms): 2,534 to 2,955 s each on 16 vCPUs (AMD EPYC)."]}